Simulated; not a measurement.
{"formula": "LaNbO4", "space_group": "I4_1/a", "property": "point defect", "of": {"defect": "interstitial Nb"}, "method": {"name": "HSE06 supercell at one k-point, with the atoms held where r²SCAN left them after a search in PBEsol, and corrected for its size", "program": "VASP 6.6.1, with our DFT code for the band gap and the permittivities, and pydefect 0.10.1 for the correction", "known_error": "This sort of defect wasn't checked systematically, but donors' levels deeper than 0.1 eV were 0.3 eV from measured ones on average, and anion vacancies' 0.5 eV."}, "notes": ["Charges from +5 to −1 were calculated, in a supercell of 60 atoms whose images lie 10.3 Å apart. There, at one mean-value k-point, away from Γ, VASP relaxed 17 defect structures with PBEsol, and then, with r²SCAN, the best at each charge that the defect held. A relaxation stops, often at its first step in the second functional, once it is predicted to gain under 4 meV more in the first or 8 meV in the second, and that gain is counted. One that runs out of steps may have up to 50 meV left. The size correction (after Kumagai and Oba) uses a static permittivity of 13.6 to 18.4 by axis.", "Each charge's spin was chosen in PBEsol, at a k-point that splits degenerate levels, so a higher one may be the true one. Only its likeliest places were calculated, so a lower one may have been missed. Only the nearest neighbours are listed, so longer bonds may be left out.", "The remaining notes are on the crystal's structure and ground state.", "In a wide-gap oxide of Ti, V, Nb, Ta, Mo or W, the gap in r²SCAN is typically 0 to 15% below the measured edge of absorption, by our tests."], "caution": "Some of these results are doubtful; see the notes after them.", "structure": {"origin_choice": 2, "cell": {"a": 5.406, "c": 11.625}, "sites": [["La", "4a", 0, 0.25, 0.125], ["Nb", "4b", 0, 0.25, 0.625], ["O", "16f", 0.1609, 0.0067, 0.7109]], "relaxed_in": "r²SCAN", "starting_structure": "a calculated one from the Materials Project"}, "values": {"host_band_gap_eV": 5.78, "stable_charges": [5, 4, 3, 2, 1, 0, -1], "transition_levels": [{"charges": "+5/+4", "above_valence_band_eV": 2.43, "below_conduction_band_eV": 3.34}, {"charges": "+4/+3", "above_valence_band_eV": 2.46, "below_conduction_band_eV": 3.32}, {"charges": "+3/+2", "above_valence_band_eV": 3.28, "below_conduction_band_eV": 2.5}, {"charges": "+2/+1", "above_valence_band_eV": 3.49, "below_conduction_band_eV": 2.29}, {"charges": "+1/0", "above_valence_band_eV": 4.41, "below_conduction_band_eV": 1.36}, {"charges": "0/-1", "above_valence_band_eV": 4.67, "below_conduction_band_eV": 1.1}]}, "ground_state": {"method": "r²SCAN", "program": "our DFT code", "energy_above_hull_meV_per_atom": 0, "magnetic_order": "none"}, "notes_on_the_results": {"notes": ["VASP then ran HSE06 on seven of the defect's structures and on the perfect cell, with the atoms held. Those are the states that were stable in r²SCAN or might become so, and the hybrid hasn't tested any other charge. The valence-band top is the perfect cell's highest level, moved by r²SCAN's step from its k-point to the true top, and the gap of 5.8 eV is HSE06's by our DFT code.", "As the Fermi level rises through the gap, the defect's charge goes from +5 to +4, then +3, then +2, then +1, then 0, then −1. (+5/+4) lies 2.43 eV above the valence-band top and 3.34 eV below the conduction-band bottom. (+4/+3) lies 2.46 eV above the valence-band top and 3.32 eV below the conduction-band bottom. (+3/+2) lies 3.28 eV above the valence-band top and 2.50 eV below the conduction-band bottom. (+2/+1) lies 3.49 eV above the valence-band top and 2.29 eV below the conduction-band bottom. (+1/0) lies 4.41 eV above the valence-band top and 1.36 eV below the conduction-band bottom. (0/−1) lies 4.67 eV above the valence-band top and 1.10 eV below the conduction-band bottom.", "Counting from the valence-band top, the study from r²SCAN's energies, in the same gap, has (+5/+4) at 2.43 eV; (+4/+3) at 2.50 eV; (+3/+2) at 3.26 eV; (+2/+1) at 3.44 eV; (+1/0) at 4.28 eV; (0/−1) at 4.62 eV.", "At a charge of +3, it has 6 O at 2.04 to 2.15 Å. At a charge of +2, with one unpaired electron and 61% of the atoms' spin on one Nb, it has 6 O at 2.05 to 2.20 Å. At a charge of +4, with one unpaired electron and 85% of the atoms' spin on two Nb, it has 6 O at 2.04 Å. At a charge of +1, it has 6 O at 2.06 to 2.27 Å. At a charge of +5, it has 6 O at 1.97 to 2.04 Å, and one Nb atom has moved 0.8 Å away from it.", "Where Nb has a partly filled d or f shell, its levels are less sure, since its structures and spins are r²SCAN's, and a hybrid too can misplace such a shell. At a charge of +5 the correction for the cell's size is 3.9 eV. It takes the charge as a point, and hasn't been tested here at so high a charge, so what rests on that state is less sure than usual.", "The charges +4 and +2 are stable by 0.11 eV at most, which is within this method's error, so they may not all be stable. In such a compound of Nb, HSE06's gap may be too wide as well as too narrow, and the levels' depths err with it."]}, "run_times": {"this_property": ["Our DFT code, r²SCAN single point (12 atoms, 75 k-points): 7 s on 4 vCPUs (AMD EPYC).", "Our DFT code, HSE06 single point with band energies (12 atoms, 32 k-points, bands at 4 k-points): 38 s on 16 vCPUs (AMD EPYC).", "Our DFT code, r²SCAN single point with band energies (12 atoms, 128 k-points, bands at 4 k-points): 9 s on 4 vCPUs (AMD EPYC).", "Our DFT code, r²SCAN DFPT Γ-point phonons, permittivity and Born charges with their ground state (12 atoms, 75 k-points, further k-points of its own for the field's response): 29 s on 16 vCPUs (AMD EPYC).", "pydefect, finite-size charge corrections, 27 runs: 2 to 5 s each on 4 vCPUs (AMD EPYC), summing to 78 s.", "Its runs, timed or not, include those on the perfect crystal, and the semilocal search for the defect's structures."]}}